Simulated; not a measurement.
{"formula": "Co3TeO8", "space_group": "C2/c", "property": "magnetic ground state among collinear orders", "method": {"name": "r²SCAN+U+rVV10 (U = 2.3 eV on Co)", "program": "dft", "known_error": "On oxides and halides with a U in our tests, it told rightly whether a magnet has a net moment or is an antiferromagnet in 158 of 184, missed measured ordered moments by 0.3 μB on average, and gave an order to 10 of 11 that really have none. Its competing phases and elements may have used any of our builds. Put on one zero, their energies agreed within 0.13 meV per atom in nine of ten, but about one magnetic run in fifty ended in another state."}, "notes": ["The moments are spins alone, and a site's is that within a sphere whose radius is about 0.4 of its atom's shortest bond.", "A label such as Co1 counts that element's sites, in the structure's order.", "The values with spin–orbit coupling rest on a further run, with no atom moved and the spins started along c. All the others leave it out.", "In our tests on oxides, the gap in r²SCAN with a U missed measured ones by 0.5 eV on average, and was about as often too wide as too narrow."], "caution": "Some of these results are doubtful; see the notes after them.", "values": {"magnetic_order": "ferromagnetic", "kind_of_order_is_decided_in_this_method": false, "net_moment_μB_per_formula_unit": 1.0, "magnetisation_T": 0.092, "site_moments_μB": {"Co1": 0.86, "O1": 0.06}, "with_spin_orbit": {"sizes_of_spin_moments_μB": {"Co": {"from": 0.02, "to": 0.86}}, "net_spin_moment_μB_per_formula_unit": 1.0}, "without_it_on_the_same_k_points": {"sizes_of_spin_moments_μB": {"Co": {"from": 0.01, "to": 0.86}}, "net_spin_moment_μB_per_formula_unit": 1.0}, "list_of_orders": [{"order": "spins opposed in none of the Co1–Co1 pairs at 4.99 Å and all at 5.54 Å", "energy_meV_per_magnetic_atom": -0.7}, {"order": "parallel spins", "energy_meV_per_magnetic_atom": 0}, {"order": "spins opposed in half of the Co1–Co1 pairs at 4.99 Å and all at 5.54 Å", "energy_meV_per_magnetic_atom": 1.7}, {"order": "spins opposed in half of the Co1–Co1 pairs at 4.99 Å and none at 5.54 Å", "energy_meV_per_magnetic_atom": 2.1}, {"order": "spins opposed in all of the Co1–Co1 pairs at 4.99 Å and all at 5.54 Å", "energy_meV_per_magnetic_atom": 2.9}]}, "structure": {"cell": {"a": 9.468, "b": 5.74, "c": 9.989, "beta": 111.01}, "sites": [["Co", "4a", 0, 0, 0], ["Co", "4b", 0, 0.5, 0], ["Co", "4e", 0, 0.2466, 0.25], ["Te", "4e", 0, 0.7452, 0.25], ["O", "8f", 0.0996, 0.2436, 0.1152], ["O", "8f", 0.1102, 0.0007, 0.8727], ["O", "8f", 0.1109, 0.2487, 0.6188], ["O", "8f", 0.1109, 0.4945, 0.3713]], "relaxed_in": "r²SCAN+U+rVV10 (U = 2.3 eV on Co)", "starting_structure": "a calculated one from the Alexandria database"}, "ground_state": {"method": "r²SCAN+U+rVV10", "program": "dft", "energy_above_hull_meV_per_atom": 141}, "notes_on_the_results": {"notes": ["By their coarse meshes of k-points, the list's energies can be several meV off.", "The crystal's relaxation began in space group P-1 with 24 atoms in the primitive cell, and ended within 0.03 Å of the higher symmetry of space group C2/c.", "Another structure of this formula, one from the Materials Project in space group P6_3mc, lies 45 meV per atom below the crystal.", "The magnetic order is undecided, since the lowest states are too close to rank with confidence. One of them has opposed spins and no net moment, and the values are for another.", "No state is clearly lower than this one, of those found from 15 collinear starts. The list's distances and energies, per magnetic atom, are from rougher runs with fewer k-points, on the structure relaxed from parallel spins. With the two compared states relaxed and with the full k-points, the best other state lies 0.7 meV per magnetic atom lower. That is so slight that parallel spins are shown by convention. In the rougher runs, an opposed order at +1.7 meV per magnetic atom has a gap in r²SCAN+U+rVV10 that is 0.14 eV wider than parallel spins'. The list leaves out further states, from +3.2 up. The atoms that count as magnetic here are 1/3 of the Co.", "The electrons with a U may settle in several states, and this is the lowest that a search found in this cell. A run that starts from free atoms' orbitals, with high parallel spins, ends instead in a metal with moments of 2.9 μB. That lies 258 meV per atom above the lowest state that a search of the orbitals finds, with both on a starting guess that a learned potential had relaxed and DFT hadn't."]}}